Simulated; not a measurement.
{"property": "core-level binding energies and their shifts (XPS)", "surface": "bare Mo(110)", "species": "Hf(OtBu)4 (tetrakis(tert-butoxo)hafnium), adsorbed whole. Its Hf is bonded to 1 Mo of the surface; 3 of its O are each bonded to 1 Mo of the surface; 1 of its H is bonded to 1 Mo of the surface.", "structure_from": "r²SCAN+rVV10 in our DFT code relaxed it, after a search with a learned potential. It's the lowest structure found in which the adsorbate stays whole, and its reactions, which may lead lower, weren't searched for. In that functional it lies at -3.23 eV from the clean slab and the free adsorbate.", "series": ["Core levels after adsorption of compounds of Hf on bare Mo(110), changing the ligands", "Core levels after adsorption of Hf(OtBu)4 on the close-packed faces of bare metals, changing the metal", "Core levels after adsorption of Hf(OtBu)4 on the metals, nitrides and oxides that meet in selective deposition, changing the surface"], "slab": "The slab was cut from the bulk crystal, with 4 atomic layers. The lowest 2 are held at the bulk's places. Its pattern was then repeated in a wider cell. Here its cell has 88 Mo, Hf, 16 C, 4 O and 36 H in all, on 1.54 nm², which makes 0.65 of the added species per nm².", "definition": "A binding energy is the energy that takes one electron out of that atom's core shell, with the other electrons relaxed and the nuclei held, as in the main line of an X-ray photoelectron spectrum (XPS). It counts from the Fermi level. For a shift from a gas, the clean face's work function is added. A shift is this line less the other, so that a positive one is a higher binding energy. Its initial-state part is the change in the depth of the shell's Kohn–Sham level without a hole, and its final-state part is the rest, which is negative where the hole is better screened. Satellites, multiplets and vibrations are left out.", "method": "Plane-wave PAW DFT in VASP 6.6.1, in r²SCAN, RPBE and PBEsol, all on that one structure, with a cutoff of 450 eV, real-space projectors, Gaussian smearing of 0.15 eV, a shifted 3×3 mesh, and the Coulomb kernel cut off across the vacuum. The PAW files are Mo_sv, Hf_sv_GW, C, O and H. Each energy is the difference of two self-consistent total energies, with and without the hole (ΔSCF). The hole is spherical and has no spin, and the rest of the core is frozen. The runs have no spin. The electron goes to the Fermi level. Our own classical correction, for a charge and its mirror image with the calculated dipole, takes out the repulsion of the hole's periodic images. Charges are Bader's, from critic2, and count the hole's own. They're only a rough guide to a shift, since a hole makes its atom's basin swell, and the border between two atoms of one element moves easily. So a species' gain of Bader electrons overstates what the hole draws from the slab, most of all where its atom is bonded to the surface. A bond here is a distance within about 0.4 Å of the sum of two covalent radii.", "scale": "The calculation gives only differences, so each functional is made to match one measured line of each element, which no shift depends on: Hf 4f7/2 at 14.2 eV from the Fermi level in hafnium (as given by the X-Ray Data Booklet); O 1s at 539.9 eV in H2O gas (as given by Ozaki et al., 2016); C 1s at 290.84 eV in CH4 gas (as given by Wang and Chong, 2025); Mo 3d5/2 at 227.9 eV from the Fermi level in molybdenum (as given by the X-Ray Data Booklet).", "known_errors": "Our lab check was on faces of metals, clean and with atoms or small molecules. r²SCAN missed 19 measured shifts of the substrate's own top atoms by 0.07 eV on average, or 20% of their mean size (RPBE by 0.06 eV and PBEsol by 0.06 eV), and by 0.1 at most, and had the right sign in 15 of the 15 of 0.2 eV or more. It missed 34 binding energies by 0.20 eV on average, or 0.05% (RPBE by 0.26 eV and PBEsol by 0.27 eV), and by 0.7 at most. In a change of those from one species or surface to another it missed by 0.29 eV, or 23% of the changes' mean size. That met our own marks. It had no case like this one, with such a species on this sort of substrate, so these values' errors may be larger. A transition metal's own line in a compound is less sure: r²SCAN missed 6 measured shifts of Ti, Cr, Fe and Co between gases by 0.45 eV on average, or 18% (HSE06 by 0.30 eV). The scale of Hf is set in a metallic crystal, and carries over to other materials less well. On such scales r²SCAN's binding energies of gases were off from measurements by -0.1 to +0.1 eV for Sn, -1.2 to -0.3 eV for Ti, -1.1 to -0.3 eV for Cr, +0.3 to +0.4 eV for Fe and +0.2 to +0.9 eV for Co (at most 0.3%), and no other element was tested. A distance between such a line and another element's has that error too, and shifts between like compounds should be surer. On the molecules by which we chose the PAW files, r²SCAN's shifts differed on average from those of all-electron PySCF, whose whole core relaxes, by 0.04 eV for Hf (2%; 3 molecules; 0.25 eV in the final-state part alone), 0.03 eV for O (2%; 8 molecules; 0.05 eV in the final-state part alone), 0.05 eV for C (1%; 10 molecules; 0.03 eV in the final-state part alone) and 0.17 eV for Mo (3%; 4 molecules; 0.04 eV in the final-state part alone). In tests on Al, Cu or Ru, a line moved by 0.02 eV on average and 0.07 at most with the holes twice as far apart, at the same coverage (6 holes, in PBEsol); by 0.01 eV on average and 0.02 at most with a finer k-mesh (6 holes, in PBEsol); by 0.04 eV on average and 0.14 at most with a cutoff of 600 eV and exact projectors (6 holes, in r²SCAN). At the top of a tall species the holes' distance moved one by 0.11 eV. No thicker slab of a metal was tested. No shift of a surface species from a free molecule was checked against measurements, and such a one also has the error of the face's vacuum level. The lines are for this coverage, and include the field of the species in the other cells. In three PBEsol tests outside metals, a quarter of the coverage moved a line by 0.14 to 0.37 eV, or 14 to 27% of the species' change to the vacuum level. A line also depends on its structure: bonds 0.02 Å shorter moved one molecule's Hf 4f by 0.22 eV.", "substrate": {"about": "Its own lines are of a hole in a supercell of 64 atoms of the bulk crystal, at the slab's calculated lattice. The scales' crystals have lattices of their own, so even a pure metal's line can differ a little from the one that sets its scale.", "binding_energy_eV": {"Mo 3d5/2": {"r²SCAN": 227.9, "RPBE": 227.9, "PBEsol": 227.9}}, "clean_face's_work_function_eV": {"r²SCAN": 4.63, "RPBE": 4.45, "PBEsol": 4.74}, "work_function_with_the_species_in_r²SCAN_eV": 3.07}, "lines": [{"line": "Hf 4f7/2", "atom": "Hf1", "which_is": "Hf in Hf(OtBu)4, bonded to 4 O, and to Mo of the surface", "atoms_like_it_with_itself": 1, "bond_lengths_ang": {"O": [1.94, 2.13, 2.15, 2.17], "surface Mo": [2.78]}, "height_over_the_clean_face's_outermost_heavy_atom_ang": 2.4, "binding_energy_eV": {"r²SCAN": 15.14, "RPBE": 15.06, "PBEsol": 14.97}, "shifts": [{"from": "free Hf(OtBu)4's Hf bonded to 4 O", "eV": {"r²SCAN": -1.3, "RPBE": -1.28, "PBEsol": -1.06}, "initial-state_part_in_r²SCAN_eV": 1.57, "final-state_part_in_r²SCAN_eV": -2.87}], "in_r²SCAN": {"bader_charge_without_and_with_the_hole_e": [2.09, 1.75], "species'_gain_of_bader_electrons_with_the_hole": 1.2, "correction_for_the_hole's_images_already_included_eV": 0.0}}, {"line": "O 1s", "atom": "O2", "which_is": "O in Hf(OtBu)4, bonded to C and Hf, and to Mo of the surface", "atoms_like_it_with_itself": 3, "bond_lengths_ang": {"C": [1.44], "Hf": [2.17], "surface Mo": [2.16]}, "height_over_the_clean_face's_outermost_heavy_atom_ang": 2.3, "binding_energy_eV": {"r²SCAN": 531.28, "RPBE": 531.25, "PBEsol": 531.41}, "shifts": [{"from": "free Hf(OtBu)4's O bonded to C and Hf", "eV": {"r²SCAN": -0.31, "RPBE": -0.38, "PBEsol": -0.2}, "initial-state_part_in_r²SCAN_eV": 1.94, "final-state_part_in_r²SCAN_eV": -2.25}], "in_r²SCAN": {"bader_charge_without_and_with_the_hole_e": [-1.22, -0.76], "species'_gain_of_bader_electrons_with_the_hole": 0.6, "range_of_the_like_atoms'_initial-state_shifts_from_this_one_eV": [-0.03, 0.21], "correction_for_the_hole's_images_already_included_eV": -0.01}}, {"line": "C 1s", "atom": "C3", "which_is": "C in Hf(OtBu)4, bonded to O and 3 C", "atoms_like_it_with_itself": 1, "bond_lengths_ang": {"O": [1.42], "C": [1.53, 1.53, 1.53]}, "height_over_the_clean_face's_outermost_heavy_atom_ang": 4.4, "doubt": "With a hole in every cell the work function is under 2 eV, so the species probably draws too many electrons. In one such test, putting the holes twice as far apart cut those by 30%, and the line by 0.11 eV. The hole draws much of an electron from the slab, although it lies over 4 Å above the surface. That state may be weak in a spectrum, whose main line would then lie higher.", "binding_energy_eV": {"r²SCAN": 286.92, "RPBE": 286.88, "PBEsol": 286.92}, "shifts": [{"from": "free Hf(OtBu)4's C bonded to O and 3 C", "eV": {"r²SCAN": -0.21, "RPBE": -0.33, "PBEsol": -0.19}, "initial-state_part_in_r²SCAN_eV": 1.33, "final-state_part_in_r²SCAN_eV": -1.54}], "in_r²SCAN": {"bader_charge_without_and_with_the_hole_e": [0.6, -0.5], "species'_gain_of_bader_electrons_with_the_hole": 0.57, "correction_for_the_hole's_images_already_included_eV": -0.09}}, {"line": "C 1s", "atom": "C4", "which_is": "C in Hf(OtBu)4, bonded to O and 3 C", "atoms_like_it_with_itself": 3, "bond_lengths_ang": {"O": [1.44], "C": [1.53, 1.53, 1.53]}, "height_over_the_clean_face's_outermost_heavy_atom_ang": 3.2, "binding_energy_eV": {"r²SCAN": 286.85, "RPBE": 286.78, "PBEsol": 286.83}, "shifts": [{"from": "free Hf(OtBu)4's C bonded to O and 3 C", "eV": {"r²SCAN": -0.28, "RPBE": -0.43, "PBEsol": -0.28}, "initial-state_part_in_r²SCAN_eV": 1.74, "final-state_part_in_r²SCAN_eV": -2.02}], "in_r²SCAN": {"bader_charge_without_and_with_the_hole_e": [0.56, -0.52], "species'_gain_of_bader_electrons_with_the_hole": 0.57, "range_of_the_like_atoms'_initial-state_shifts_from_this_one_eV": [-0.05, 0.11], "correction_for_the_hole's_images_already_included_eV": -0.02}}, {"line": "O 1s", "atom": "O5", "which_is": "O in Hf(OtBu)4, bonded to C and Hf", "atoms_like_it_with_itself": 1, "bond_lengths_ang": {"C": [1.42], "Hf": [1.94]}, "height_over_the_clean_face's_outermost_heavy_atom_ang": 3.8, "binding_energy_eV": {"r²SCAN": 531.1, "RPBE": 531.05, "PBEsol": 531.19}, "shifts": [{"from": "free Hf(OtBu)4's O bonded to C and Hf", "eV": {"r²SCAN": -0.49, "RPBE": -0.58, "PBEsol": -0.42}, "initial-state_part_in_r²SCAN_eV": 1.32, "final-state_part_in_r²SCAN_eV": -1.81}], "in_r²SCAN": {"bader_charge_without_and_with_the_hole_e": [-1.23, -0.73], "species'_gain_of_bader_electrons_with_the_hole": 0.7, "correction_for_the_hole's_images_already_included_eV": -0.04}}, {"line": "C 1s", "atom": "C6", "which_is": "C in Hf(OtBu)4, bonded to 3 H and C", "atoms_like_it_with_itself": 12, "bond_lengths_ang": {"H": [1.09, 1.09, 1.1], "C": [1.52]}, "height_over_the_clean_face's_outermost_heavy_atom_ang": 3.4, "binding_energy_eV": {"r²SCAN": 284.89, "RPBE": 284.86, "PBEsol": 284.8}, "shifts": [{"from": "free Hf(OtBu)4's C bonded to 3 H and C", "eV": {"r²SCAN": -0.51, "RPBE": -0.68, "PBEsol": -0.52}, "initial-state_part_in_r²SCAN_eV": 1.7, "final-state_part_in_r²SCAN_eV": -2.21}], "in_r²SCAN": {"bader_charge_without_and_with_the_hole_e": [0.06, -1.12], "species'_gain_of_bader_electrons_with_the_hole": 0.53, "range_of_the_like_atoms'_initial-state_shifts_from_this_one_eV": [-0.49, 0.33], "correction_for_the_hole's_images_already_included_eV": -0.02}}, {"line": "Mo 3d5/2", "atom": "Mo7", "which_is": "surface Mo bonded to 10 Mo, and to O of the species", "atoms_like_it_with_itself": 3, "bond_lengths_ang": {"Mo": "2.71 to 3.21", "species O": [2.16]}, "height_over_the_clean_face's_outermost_heavy_atom_ang": 0.2, "binding_energy_eV": {"r²SCAN": 227.95, "RPBE": 227.92, "PBEsol": 227.93}, "shifts": [{"from": "the substrate's own line", "eV": {"r²SCAN": 0.06, "RPBE": 0.02, "PBEsol": 0.03}, "initial-state_part_in_r²SCAN_eV": 0.23, "final-state_part_in_r²SCAN_eV": -0.17}], "in_r²SCAN": {"bader_charge_without_and_with_the_hole_e": [0.28, -0.17], "range_of_the_like_atoms'_initial-state_shifts_from_this_one_eV": [-0.11, 0.01], "correction_for_the_hole's_images_already_included_eV": 0.0}}, {"line": "Mo 3d5/2", "atom": "Mo8", "which_is": "surface Mo bonded to H and 10 Mo", "atoms_like_it_with_itself": 1, "bond_lengths_ang": {"H": [2.13], "Mo": "2.67 to 3.16"}, "height_over_the_clean_face's_outermost_heavy_atom_ang": 0.0, "binding_energy_eV": {"r²SCAN": 227.66, "RPBE": 227.65, "PBEsol": 227.66}, "shifts": [{"from": "the substrate's own line", "eV": {"r²SCAN": -0.23, "RPBE": -0.24, "PBEsol": -0.23}, "initial-state_part_in_r²SCAN_eV": -0.09, "final-state_part_in_r²SCAN_eV": -0.14}], "in_r²SCAN": {"bader_charge_without_and_with_the_hole_e": [0.03, -0.4], "correction_for_the_hole's_images_already_included_eV": 0.0}}, {"line": "Mo 3d5/2", "atom": "Mo9", "which_is": "surface Mo bonded to 10 Mo, and to Hf of the species", "atoms_like_it_with_itself": 1, "bond_lengths_ang": {"Mo": "2.63 to 3.27", "species Hf": [2.78]}, "height_over_the_clean_face's_outermost_heavy_atom_ang": -0.1, "binding_energy_eV": {"r²SCAN": 227.4, "RPBE": 227.42, "PBEsol": 227.42}, "shifts": [{"from": "the substrate's own line", "eV": {"r²SCAN": -0.49, "RPBE": -0.47, "PBEsol": -0.47}, "initial-state_part_in_r²SCAN_eV": -0.47, "final-state_part_in_r²SCAN_eV": -0.02}], "in_r²SCAN": {"bader_charge_without_and_with_the_hole_e": [-0.26, -0.72], "correction_for_the_hole's_images_already_included_eV": 0.0}}], "agreement_of_the_functionals": {"shifts_whose_sign_they_agree_on": 8, "shifts_whose_sign_they_disagree_on": 0, "other_shifts_within_0.1_eV_of_zero_in_one_or_more": 1, "their_mean_span": "0.13 eV, or 29% of the shifts' mean size"}, "clean_face's_top_atoms'_binding_energies_in_r²SCAN_eV": ["Mo bonded to 10 Mo, 0.0 Å deep: 227.71", "Mo bonded to 14 Mo, 2.1 Å deep: 228.03"], "structure": {"about": "In Å, with z along the outward normal. The atoms with lines are numbered, and the rest of the species and the slab's nearest atoms follow.", "cell_ang": [[12.963, 0.0, 0.0], [-6.1, 11.862, 0.0], [0.0, 0.0, 24.0]], "atoms": ["Hf1 0.00 0.00 0.00", "O2 1.73 1.31 -0.11", "C3 -1.87 1.93 1.96", "C4 2.47 2.17 0.78", "O5 -0.97 1.02 1.33", "C6 3.68 -1.62 0.93", "Mo7 1.74 1.32 -2.27", "Mo8 -3.94 -2.45 -2.40", "Mo9 -0.91 0.81 -2.50", "C 3.97 2.03 0.52", "C 2.04 3.62 0.57", "C 2.16 1.76 2.22", "H 4.56 2.46 1.34", "H 4.27 1.00 0.38", "H 4.26 2.64 -0.36", "H 2.34 4.25 1.41", "H 0.97 3.71 0.43", "H 2.59 4.08 -0.29", "H 1.08 1.77 2.39", "H 2.64 2.44 2.92", "H 2.54 0.75 2.42", "C -1.43 3.36 1.65", "C -3.28 1.71 1.41", "C -1.82 1.69 3.47", "H -1.39 3.51 0.57", "H -2.15 4.08 2.06", "H -0.45 3.57 2.08", "H -3.98 2.43 1.84", "H -3.27 1.83 0.32", "H -3.64 0.70 1.63", "H -2.14 0.68 3.72", "H -0.81 1.84 3.85", "H -2.49 2.39 3.98", "C 2.36 -3.68 0.48", "C 2.28 -2.20 0.83", "C 1.57 -2.06 2.17", "O 1.52 -1.48 -0.16", "H 2.61 -4.28 1.36", "H 1.40 -4.05 0.10", "H 3.15 -3.91 -0.25", "H 0.65 -2.65 2.18", "H 1.32 -1.01 2.38", "H 2.21 -2.41 2.98", "H 4.18 -1.63 -0.05", "H 3.66 -0.60 1.31", "H 4.30 -2.23 1.59", "C -2.06 -1.82 2.26", "C -2.13 -2.45 0.87", "C -3.58 -2.38 0.41", "C -1.67 -3.90 0.94", "O -1.28 -1.72 -0.05", "H -2.61 -2.43 2.97", "H -1.03 -1.72 2.61", "H -2.50 -0.83 2.24", "H -4.27 -2.69 1.20", "H -3.76 -3.14 -0.39", "H -3.85 -1.37 0.10", "H -2.31 -4.48 1.61", "H -0.64 -3.99 1.28", "H -1.73 -4.38 -0.05", "Mo 1.47 -1.42 -2.29", "Mo 2.16 4.03 -2.43", "Mo 4.46 1.87 -2.41", "Mo -1.27 -1.85 -2.25", "Mo 3.72 -3.56 -2.48", "Mo -1.64 -4.62 -2.44", "Mo 4.12 -0.83 -2.47", "Mo 1.02 -4.11 -2.47", "Mo 0.27 -0.30 -4.57", "Mo -2.05 1.88 -4.63", "Mo -2.76 -3.50 -4.56", "Mo -5.08 -1.37 -4.59", "Mo -0.52 3.48 -2.46", "Mo -3.56 0.28 -2.46", "Mo -6.59 -3.00 -2.46", "Mo -4.32 -5.15 -2.48", "Mo 2.91 0.23 -4.55", "Mo 0.64 2.41 -4.59", "Mo -2.01 -7.28 -2.47", "Mo -3.17 2.93 -2.47", "Mo -2.40 -0.84 -4.58", "Mo -5.45 -4.06 -4.58", "Mo -6.21 -0.29 -2.45", "Mo 3.29 2.92 -4.56"]}, "run_times": ["the ground state of a slab in VASP, in PBEsol and then RPBE and then r²SCAN (145 atoms): 9,469 s on 16 vCPUs (Intel Xeon).", "a core hole of a slab in VASP, in PBEsol and then RPBE and then r²SCAN, 9 runs (145 atoms): 6,315 to 16,141 s each on 16 vCPUs (AMD EPYC, Intel Xeon)."]}